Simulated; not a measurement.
{"formula": "NiS", "space_group": "P6_3/mmc", "property": "the bulk modulus, at the volume where the RPA's energy is least", "method": {"name": "the RPA on the bulk modulus, starting from the crystal as relaxed in r²SCAN", "program": "VASP 6.6.1; our DFT code", "in_general": "Exact exchange plus correlation in the random-phase approximation (RPA), on r²SCAN's orbitals (usually PBEsol's with Na), at five volumes, without vibrations. The ground state's method gives the curve's shape. Against measurements listed by Goldzak et al. (2022) and Levämäki et al. (2014), it missed on average by 2% for seven simple insulators, 4% for ten nonmagnetic transition metals and 7% for five soft metals. r²SCAN missed by 3, 8 and 6%. VASP gives the exchange and correlation energies, or our DFT code for a soft metal, and the other repeats them only in a separate check. Our own scripts choose the cells, combine and extrapolate the runs, and fit the curve.", "caveats": ["The error is judged from the energies' scatter and their changes with the settings, and from the error of the volume, on which a modulus depends steeply. It leaves out the RPA's own error."]}, "notes": ["The error is judged from the energies' scatter and their changes with the settings, and from the error of the volume, on which a modulus depends steeply. It leaves out the RPA's own error. The calculations went as far as 100 k-points, with reduced cutoffs on the finest mesh."], "caution": "Some of these results are doubtful; see the notes after them.", "structure": {"cell": {"a": 3.466, "c": 5.395}, "sites": [["Ni", "2a", 0, 0, 0], ["S", "2c", "1/3", "2/3", 0.25]], "relaxed_in": "r²SCAN", "starting_structure": "a measured one from the Crystallography Open Database"}, "values": {"bulk_modulus_by_the_RPA_in_GPa": null}, "notes_on_the_results": {"notes": ["VASP calculated the energy by the RPA, with exact exchange, on r²SCAN's orbitals, at 12.70, 14.04, 15.51 and 17.14 Å³ per atom. The cell's shape changes as it does under a slight pressure in r²SCAN.", "Bulk modulus by the RPA: 110 ± 18 GPa, at zero pressure and without vibrations. That is at 14.10 Å³ per atom, where its energy is least.", "This result is too unsure to count as a result, since its error is over 15% of the modulus.", "From the same cells r²SCAN gives 113 GPa, at its own 14.04 Å³ per atom. The two methods' own moduli differ by no more than the error, so this doesn't settle which is the larger.", "At those volumes the RPA's energy lies 57, 0, 40 and 161 meV per atom above the lowest of them, and r²SCAN's figures are 53, 0, 46 and 171.", "A fifth volume, of 11.49 Å³ per atom, gave no energy. Started afresh, as the RPA's runs are, r²SCAN didn't reach the state that it was relaxed in. It changed the gap from 0.7 to 0.0 eV.", "It was run with spin, in the magnetic order that it was relaxed in. r²SCAN's orbitals give it up to 1.1 μB on an atom at the smallest volume, and 1.4 at the largest.", "r²SCAN's curve is scaled and tilted to fit the RPA's energies, which scatter about it by 0.7 meV per atom. The symmetry is kept, so nothing here tests whether the crystal is stable."]}, "run_times": {"this_calculation": ["Our DFT code, r²SCAN relaxation in a fixed cell, 4 runs (4 atoms, 847 k-points, spin-polarised, 1 step): 12 to 14 s each on 4 vCPUs (Intel Xeon), summing to 54 s.", "Our DFT code, r²SCAN relaxation in a fixed cell, 4 runs (4 atoms, 847 k-points, spin-polarised, 1 step): 4 to 9 s each on 16 vCPUs, summing to 26 s."]}}